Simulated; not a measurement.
{"formula": "BaRuO3", "space_group": "P6_3/mmc", "property": "vacancy", "of": {"defect": "Ba vacancy", "site": ["Ba", "2a", 0, 0, 0], "charge": 0}, "method": {"name": "r²SCAN supercell, relaxed in a fixed cell", "program": "dft", "known_error": "In 25 pure metals the vacancy's energy was 0.3 eV from the measured one on average and up to 1.1 eV off; no alloy or metallic compound was checked, and of magnetic compounds only two oxides, whose O vacancies were 0.3 and 0.9 eV too high."}, "notes": ["It is in an antiferromagnetic supercell of 60 atoms that repeats every 9.5 Å.", "In the compound the chemical potential of Ba is at most its element's, and wherever it is lower, the vacancy costs less by as much.", "An element's sites are numbered in the order in which the structure lists them.", "The remaining notes are on the crystal's structure and ground state.", "Without a U, r²SCAN can turn an insulating oxide or halide with moments into a metal.", "r²SCAN can give a metal moments that are too large, or that the real one lacks, and can choose the wrong order."], "caution": "The crystal's structure or ground state is in some doubt; see the notes after the results.", "values": {"formation_energy_with_its_atom_put_in_its_element_eV": 6.33, "the_same_with_no_atom_moved_eV": 6.89, "element_as": "bcc Ba (space group Im-3m)", "change_of_net_moment_muB": 0.4}, "structure": {"cell": {"a": 5.748, "c": 9.54}, "sites": [["Ba", "2a", 0, 0, 0], ["Ba", "2c", "1/3", "2/3", 0.25], ["Ru", "4f", "1/3", "2/3", 0.6152], ["O", "6g", 0.5, 0, 0], ["O", "6h", 0.821, 0.642, 0.25]], "relaxed_in": "r²SCAN", "starting_structure": "a calculated one from the Materials Project"}, "ground_state": {"method": "r²SCAN", "program": "dft", "energy_above_hull_meV_per_atom": 0, "magnetic_order": "antiferromagnetic"}, "notes_on_the_results": {"notes": ["Of the sites that DFT relaxed, the cheapest is Ba1.", "Relaxing moves the nearest atoms: 12 O by 0.06 Å outwards on average.", "A learned potential (PET-OMat) gave DFT its first guesses, and found no other low minimum by pushing the atoms around this vacancy. Also relaxed: Ba2, 0.10 eV higher (its largest move is Ba's 0.16 Å).", "The remaining notes are on the crystal's structure and ground state.", "The Ru ions lie on a symmetry axis and, by a rough count from the net moment, may have their d level partly filled, and no run started from a Jahn–Teller distortion that alternates from ion to ion. So r²SCAN could have missed a gap that needs such a distortion, or an order of the orbitals or charges.", "The ground state leaves out spin–orbit coupling, which is strong on Ru, and can change or remove the moments, and with them the order and any gap."]}, "run_times": {"this_property": ["The learned potential PET-OMat, relaxations of a supercell with a vacancy (59 atoms, 2 defect positions): 40 s on 16 vCPUs (Intel Xeon).", "r²SCAN relaxation in a fixed cell, 3 runs (3×3×3 k-mesh, spin-polarised): from 2.2 min to 4.3 min (both of those: 59 atoms, 5 steps) on 16 vCPUs, summing to 9.8 min.", "r²SCAN single point, 5 runs (spin-polarised): from 55 s (59 atoms, 3×3×3 k-mesh) to 7.0 min (59 atoms, 6×6×6 k-mesh) on 16 vCPUs, summing to 17 min.", "r²SCAN single point (20 atoms, 81 k-points, spin-polarised): 48 s on 4 vCPUs (AMD EPYC).", "Together these used 7.4 vCPU-hours.", "Its runs, timed or not, include those on the perfect crystal, but not any shared ones behind its element's energy."]}}